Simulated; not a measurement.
{"formula": "Li3GaRh2O6", "space_group": "C2/m", "property": "refractive index and optical absorption", "method": {"name": "r²SCAN by independent particles, moved to HSE06's gap, without excitons, local fields, phonons or spin–orbit coupling", "program": "dft", "known_error": "In our tests on 54 crystals with direct gaps over 1.2 eV, it missed the refractive index measured below the gap by 3% on average, while Abbe numbers were about a quarter too high, and absorption near the edge was often only half the measured."}, "notes": ["If this gap lies between the filled and the empty d levels of Rh, excitations within that shell can absorb light far below it.", "The onsets share the error of HSE06's gap. In our tests on 13 compounds of Ru, Rh or Os without moments, to which it gave under 2.3 eV, HSE06's gap was always wider than the measured one, by 0.35 eV on average.", "Coordinates of k are in the reciprocal axes of the conventional cell.", "The remaining notes are on the crystal's structure and ground state.", "In our tests on compounds of Rh, Ir, Pd, Pt or Au with oxygen or a halogen, the gap in r²SCAN was typically 30 to 50% narrower than HSE06's, which may itself be too wide."], "values": {"refractive_index_at_long_wavelengths": 2.18, "electronic_permittivity": 4.74, "refractive_index_at_589_nm": 2.24, "refractive_index_at_589_nm_by_polarisation": {"perpendicular to the ab plane": 2.09, "along a": 2.31, "along b": 2.32}, "birefringence_at_long_wavelengths": 0.197, "birefringence_at_589_nm": 0.222, "abbe_number": 24, "onset_of_direct_absorption_at_1_per_μm_eV": 3.91, "onset_above_band_gap_eV": 0.08, "onset_of_direct_absorption_at_10_per_μm_eV": 4.18, "direct_absorption_at_589_nm_per_μm": 0, "efficiency_of_an_ideal_solar_cell_0.5_μm_thick_by_direct_absorption_percent": 0.1}, "structure": {"cell": {"a": 5.188, "b": 8.992, "c": 5.044, "beta": 110}, "sites": [["Li", "2a", 0, 0, 0], ["Li", "4g", 0, 0.3274, 0], ["Ga", "2d", 0, 0.5, 0.5], ["Rh", "4h", 0, 0.1666, 0.5], ["O", "4i", 0.2491, 0, 0.727], ["O", "8j", 0.2393, 0.3368, 0.7287]], "relaxed_in": "r²SCAN", "starting_structure": "a calculated one from the Alexandria database"}, "ground_state": {"method": "r²SCAN", "program": "dft", "energy_above_hull_meV_per_atom": 3, "magnetic_order": "none"}, "notes_on_the_results": {"notes": ["Every transition is moved up by 1.62 eV, which makes the least direct gap 3.85 eV, as in HSE06. The band gap in HSE06 is 3.83 eV, and without phonons nothing is absorbed between the two.", "The transition across r²SCAN's least direct gap, at a point near k = (0.13, 0.98, 0.36), is forbidden or nearly so: its Kane energy 2|p|²/m is under 0.01 eV. The first transition at that point whose mean Kane energy is 1 eV or more lies 2.72 eV higher.", "The polarisations' onsets lie close together: their spread, from where one reaches 1 per μm to where all do, is 0.04 eV.", "Up to 11 eV, the mean ε₂, smoothed by 0.1 eV, has peaks of 3.2 at 4.7 eV and 9.6 at 7.4 eV."]}, "run_times": {"this_property": ["HSE06 single point with band energies (12 atoms, 100 k-points, bands at 10 k-points): 18 s on 16 vCPUs (Intel Xeon).", "r²SCAN single point with independent-particle optics (12 atoms, 180 k-points, 85 bands, k·p interpolation between the k-points): 94 s on 4 vCPUs (Intel Xeon).", "r²SCAN single point with independent-particle optics (12 atoms, 180 k-points, 1 k-point for the optics, 27 empty bands): 27 s on 4 vCPUs (Intel Xeon).", "Together these used 13 vCPU-minutes."]}}